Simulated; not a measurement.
{"film": "amorphous In–Ga–Zn oxide (In:Ga:Zn = 5:1:3)", "defect": "one added H", "method": "Plane-wave PAW DFT in VASP 6.6.1, with the potentials In_d, Ga_d_GW, Zn, O and H, at 450 eV, in a periodic amorphous cell of about 72 metal atoms, made self-consistent at the one k-point (¼, ¼, ¼). Each run begins with a rough one in PBEsol, which in a charged cell gives a BRMIX warning, as it starts from neutral atoms. Every run is a single point at a structure that r²SCAN relaxed in our DFT code, in a cell that a learned potential had quenched. A defect's structure is a minimum from a search about one site. It needn't be the lowest there, nor its charge the stable one. The cell has one defect for about 100 O, and a uniform background cancels any charge. Its O are matched to the perfect film's by the least movement, which also names any vacant site, and a distance from the defect is from the nearest of that site and its H. The O K edge is the absorption of X-rays by one O's 1s electron, in the dipole approximation, as the mean of three polarisations. The cell is made self-consistent, without spin, with a whole 1s electron or half of one taken from that O and from the cell, in the meta-GGA r²SCAN or LAK. With that density held, the empty levels are found at four special k-points. A line's energy is its level, plus the cost in total energy of the whole hole in the same functional, plus one constant for each method, which puts crystalline ZnO's highest peak at 537.6 eV, the median of seven published spectra, which span 1.1 eV. Lines are Gaussians, 1 eV wide at half height, and there are no vibrations or excitations of a second electron. Everything is for 528 to 548 eV. The edge is where the cross-section first reaches 0.25 Mb, the mean energy is weighted by it, and a peak is a maximum that stands out by 3% of the highest. An initial-state shift is the depth of r²SCAN's 1s level with no hole, less the mean in the perfect cell. For that, the levels of the half of the atoms that lie furthest from the defect are aligned with the perfect cell's. The O is the hydroxyl's, or at a vacancy the one within 4 Å whose level the vacancy changes most, up or down. It's compared with the O at the same site of the perfect film. A film's spectrum would be the mean over all its O. The initial-state shifts aren't corrected for the charged defect's periodic images or background. In, Ga and Zn count as bonded to O within 2.65, 2.35 and 2.5 Å, and to H within 2.45, 2.2 and 2.25, and H to O within 1.3.", "film's_making": "The film is modelled by 6 cubic, periodic and stoichiometric cells of 168 atoms, with no surface and no hydrogen of their own. A learned potential cooled each from a melt, at 10 K/ps from 1,900 to 700 K, at no pressure. 2 more of this film's cells were dropped for beginning to crystallise. r²SCAN relaxed the cells to zero pressure, though a cube keeps a shear stress of about 1 GPa, and aged them: it put a vacancy (neutral, and +2) or a proton at each O, or a hydride beside each metal atom, relaxed, undid that and relaxed again, and kept any form that was over 0.04 eV lower with no O–O or metal–metal bond. A wider search can still find lower ones. A sputtered or ALD film isn't made so, and its structure may differ.", "known_errors": "At three sites in r²SCAN with a whole hole, a 3×3×3 mesh in place of the four k-points changed the cross-section by 1% on average, and moved the edge and peaks by at most 0.1 eV, though a faint peak can come or go. No larger cell was tried, and no second code has repeated a spectrum.", "lab_check": "Six measured peaks of crystalline β-Ga₂O₃, In₂O₃ and Mg(OH)₂ were compared with our nearest ones. On the scale that we had fixed beforehand, from the highest peaks of ZnO and MgO, r²SCAN's with a whole hole were 1.0 eV off on average, or 30% of the peaks' spacing, which misses our bar of 15%. That matched different peaks of MgO, so after seeing the spectra we set the scale here on ZnO alone. On it the miss is 0.5 eV (15%) with a whole hole in either functional, which is no fresh test. Half a hole does as well on the oxides, but gives no separate first peak in the hydroxide. The heights weren't checked, and we found no measured spectrum of a film like these or of a defect.", "series": "O K edges: added H atoms in amorphous In–Ga–Zn oxide (In:Ga:Zn = 5:1:3)", "cell": {"name": "cell 1, site 108", "atoms_with_no_defect": "In40 Ga8 Zn24 O96", "side_Å": 12.89, "film's_density_g/cm³": 6.31}, "charge": "+1", "hydrogen_is": "a hydroxyl", "atoms_within_4_Å_of_the_defect_or_described_below,_by_their_numbers_in_this_cell,_xyz_in_Å": "H 168: 0.00 0.00 0.00; O 134: -0.25 -0.59 -0.72; Zn 64: 0.36 2.26 0.12; O 97: -1.42 1.91 -0.53; O 144: 1.99 1.39 -0.47; O 154: 0.20 -2.17 1.38; In 0: -1.62 -2.01 0.23; O 104: 0.68 1.59 2.01; In 31: 1.81 -0.21 -1.97; In 37: -1.63 0.44 -2.10; Zn 50: -0.91 0.97 2.70; O 91: 0.28 1.20 -2.76; Ga 41: 1.85 -2.36 0.46; O 90: 1.74 -2.29 -1.35; Zn 62: 2.76 1.05 1.47; O 87: -2.90 -1.06 -1.31; O 108: 3.04 -1.05 1.21; Ga 42: -2.87 2.23 0.44; Ga 40: -0.02 -2.00 3.21; O 79: -3.33 -1.32 1.37; O 157: -2.70 1.59 2.27; O 101: -1.19 -0.67 3.63; O 86: -1.42 -3.45 -1.27", "O": "atom 134", "is": "a hydroxyl's O", "neighbours_(and_how_many_O_each_metal_has)": "In at 2.19 Å (6 O), In at 2.21 Å (6 O), In at 2.44 Å (6 O); H at 0.966 Å", "from_the_defect_Å": 0.97, "in_the_perfect_film": "In at 2.11 Å (6 O), In at 2.12 Å (6 O), In at 2.21 Å (6 O)", "moved_from_there_Å": 0.14, "initial-state_shift_in_r²SCAN_eV": 0.88, "of_which_the_change_from_the_perfect_film_eV": 1.69, "absorption_in_the_perfect_film": {"cross-section_in_Mb_at_every_0.5_eV_from_528_eV": {"r²SCAN, whole hole": "0.00 0.00 0.00 0.01 0.05 0.12 0.23 0.45 0.74 0.91 0.90 0.78 0.62 0.52 0.44 0.37 0.40 0.54 0.66 0.70 0.72 0.71 0.71 0.74 0.72 0.66 0.55 0.44 0.36 0.33 0.36 0.39 0.41 0.41 0.39 0.36 0.38 0.41 0.43 0.44 0.40", "r²SCAN, half a hole": "0.00 0.00 0.02 0.05 0.09 0.16 0.27 0.49 0.81 1.01 0.96 0.85 0.77 0.63 0.47 0.42 0.50 0.60 0.69 0.79 0.82 0.81 0.86 0.91 0.90 0.83 0.69 0.54 0.44 0.44 0.47 0.49 0.48 0.45 0.41 0.43 0.46 0.47 0.51 0.49 0.41", "LAK, whole hole": "0.00 0.00 0.00 0.02 0.06 0.13 0.25 0.48 0.74 0.84 0.84 0.76 0.62 0.51 0.42 0.36 0.39 0.52 0.64 0.69 0.70 0.68 0.68 0.71 0.68 0.62 0.53 0.44 0.37 0.34 0.37 0.40 0.41 0.41 0.38 0.36 0.38 0.41 0.43 0.43 0.37"}, "peaks_in_eV_(and_Mb)": {"r²SCAN, whole hole": "532.7 (0.92), 539.5 (0.74), 544.3 (0.41), 547.4 (0.44)", "r²SCAN, half a hole": "532.6 (1.01), 539.7 (0.91), 543.6 (0.49), 547.1 (0.51)", "LAK, whole hole": "532.7 (0.85), 537.9 (0.70), 539.5 (0.71), 544.1 (0.41), 547.2 (0.43)"}, "edge_eV": {"r²SCAN, whole hole": 531.06, "r²SCAN, half a hole": 530.94, "LAK, whole hole": 530.99}, "mean_energy_eV": {"r²SCAN, whole hole": 538.55, "r²SCAN, half a hole": 538.6, "LAK, whole hole": 538.56}}, "absorption_with_the_defect": {"cross-section_in_Mb_at_every_0.5_eV_from_528_eV": {"r²SCAN, whole hole": "0.00 0.00 0.00 0.00 0.00 0.00 0.00 0.01 0.05 0.13 0.28 0.55 0.95 1.34 1.42 1.13 0.79 0.56 0.44 0.39 0.43 0.59 0.68 0.67 0.67 0.71 0.75 0.73 0.69 0.62 0.52 0.42 0.38 0.40 0.43 0.45 0.50 0.60 0.63 0.55 0.46", "r²SCAN, half a hole": "0.00 0.00 0.00 0.00 0.00 0.00 0.00 0.02 0.04 0.09 0.18 0.36 0.67 0.97 1.06 1.04 0.97 0.84 0.64 0.50 0.59 0.72 0.74 0.76 0.77 0.79 0.85 0.88 0.87 0.79 0.63 0.50 0.47 0.47 0.48 0.50 0.59 0.68 0.66 0.60 0.59", "LAK, whole hole": "0.00 0.00 0.00 0.00 0.00 0.00 0.00 0.01 0.07 0.16 0.30 0.56 0.92 1.28 1.40 1.13 0.81 0.59 0.44 0.38 0.40 0.53 0.63 0.64 0.65 0.67 0.71 0.71 0.68 0.62 0.54 0.45 0.38 0.39 0.42 0.43 0.47 0.55 0.61 0.57 0.47"}, "peaks_in_eV_(and_Mb)": {"r²SCAN, whole hole": "534.8 (1.45), 541.0 (0.75), 546.8 (0.64)", "r²SCAN, half a hole": "535.0 (1.06), 541.7 (0.88), 546.6 (0.68)", "LAK, whole hole": "534.9 (1.41), 541.2 (0.72), 547.0 (0.61)"}, "edge_eV": {"r²SCAN, whole hole": 532.93, "r²SCAN, half a hole": 533.24, "LAK, whole hole": 532.86}, "mean_energy_eV": {"r²SCAN, whole hole": 539.55, "r²SCAN, half a hole": 540.06, "LAK, whole hole": 539.52}}, "change_from_the_perfect_film_eV": {"edge": {"r²SCAN, whole hole": 1.87, "r²SCAN, half a hole": 2.3, "LAK, whole hole": 1.86}, "mean energy": {"r²SCAN, whole hole": 1.0, "r²SCAN, half a hole": 1.46, "LAK, whole hole": 0.96}}, "run_times": ["r²SCAN ground state, with core levels and field gradients, in VASP, 2 runs (168 to 169 atoms): 720 to 721 s each on 16 vCPUs (AMD EPYC, Intel Xeon).", "r²SCAN single point with a core hole, and its absorption at that density, in VASP, 2 runs (168 to 169 atoms): 2,339 to 2,508 s each on 16 vCPUs (AMD EPYC).", "r²SCAN single point with half a core hole, and its absorption at that density, in VASP, 2 runs (168 to 169 atoms): 2,175 to 2,434 s each on 16 vCPUs (Intel Xeon).", "LAK single point with a core hole, and its absorption at that density, in VASP, 2 runs (168 to 169 atoms): 1,712 to 2,302 s each on 16 vCPUs (AMD EPYC, Intel Xeon).", "LAK ground state, with core levels and field gradients, in VASP, 2 runs (168 to 169 atoms): 557 to 730 s each on 16 vCPUs (Intel Xeon)."]}